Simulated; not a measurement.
{"formula": "LaPd4Zn8", "space_group": "I4/mmm", "property": "optical response and colour of a metal", "method": {"name": "r²SCAN", "program": "dft", "known_error": "In our tests on 21 metals, its reflectance near 633 nm missed the measured one by 4 percentage points in the median, but by 19 to 28 in copper, TiN and AuAl₂, and in an earlier test by 38 in VN."}, "notes": ["The spectrum is that of independent particles, without local fields or spin–orbit coupling. The free electrons' damping isn't calculated, but taken as 0.1 eV. The transitions between bands are smeared by 0.1 eV, and their lifetimes, which would smooth peaks and dips, are left out.", "A reflectance is a flat surface's at normal incidence, and the colour is that of its mirror reflection in daylight. They and ε are means over polarisations. The film is free-standing and has that mean ε, and the sunlight is AM1.5G. The sphere is far smaller than the wavelength, and a value for a range is a mean over photon energy.", "r²SCAN misplaces the f levels of La, so the transitions from or to them are unreliable.", "The lowest plasmon is taken as the first energy at which ε₁ rises through zero with an ε₂ under 2, or under 5 if that zero is sharp. The strongest peak of energy loss can lie far higher. Over 8 eV ε₁ often grazes zero, so the plasmon can be many eV wide, and another zero could have counted. Its energy hasn't been tested against measurement."], "values": {"unscreened_plasma_energy_of_free_electrons_eV": 4.86, "least_unscreened_plasma_energy_over_polarisations_eV": 3.39, "polarisation_of_plasmon_and_onset": "across c", "lowest_plasmon_eV": 12.16, "interband_onset_eV": null, "reflectance_percent": {"450 nm": 54, "550 nm": 61, "633 nm": 69, "650 nm": 70}, "permittivity_at_633_nm": {"ε1": -10, "ε2": 12}, "interband_ε2": {"0.5 eV": 118, "0.75 eV": 53, "1 eV": 34, "1.25 eV": 22, "1.5 eV": 17, "2 eV": 11, "3 eV": 8.8, "5 eV": 6.4}, "plasmonic_quality_−ε1/ε2_at_633_nm": 0.86, "colour_CIELAB": {"L*": 83, "a*": 2, "b*": 8, "C*": 8}, "sunlight_absorbed_by_an_opaque_piece_percent": 30, "daylight_through_a_10_nm_film_percent": 35, "width_of_hyperbolic_range_eV": 0.0, "absorption_of_a_small_sphere_in_water_um2_per_um3": {"400 to 700 nm": 23, "700 to 1350 nm": 3.7}, "mean_interband_ε2_from_800_to_2500_nm": 41}, "structure": {"cell": {"a": 8.802, "c": 5.418}, "sites": [["La", "2a", 0, 0, 0], ["Pd", "8f", 0.25, 0.25, 0.25], ["Zn", "8i", 0.3527, 0, 0], ["Zn", "8j", 0.276, 0.5, 0]], "relaxed_in": "r²SCAN", "starting_structure": "a calculated one from the Alexandria database"}, "ground_state": {"method": "r²SCAN", "program": "dft", "energy_above_hull_meV_per_atom": 67, "magnetic_order": "none"}, "notes_on_the_results": {"notes": ["The free electrons' plasma energy is 4.86 eV (5.5 across c and 3.4 along c). The plasmon is given for light polarised across c, where the crystal conducts best. With the transitions between bands, the lowest plasmon lies at 12.16 eV, where that polarisation's ε₁ rises through zero and ε₂, with the free electrons' part, is 1.4.", "Up to 8 eV, the mean ε₂ of the transitions between bands has a local peak of 4.2 at 7.4 eV. For light polarised across c, the ε₂ of the transitions between bands is already over 1 at 0.3 eV, the lowest energy that is looked at, so no onset is given. A clear window, in which it stays under 1 just above the plasmon, is looked for only where the plasmon lies under 5 eV.", "At 633 nm, by axis, ε is −15 + 9.5i across c and −0.54 + 16i along c. Depending on the polarisation, it reflects 78% across c and 51% along c, a contrast of 27 points.", "The absorption of a small sphere of it in water has no strong, clear peak between 0.5 and 5 eV, but rises to 81 μm² per μm³ by 5 eV. The sphere's plasmon needs ε₁ near −3.5 and a small ε₂.", "From 2.01 eV to 2.35 eV, ε₁ is negative for one polarisation and positive for another, and that is the widest of several such stretches. But to count as hyperbolic it has to be larger in size than ε₂ in both, and no such range is 0.05 eV wide. Within that stretch it comes nearest at 2.16 eV, where ε is −11 + 8.0i across c and 1.9 + 17i along c."]}, "run_times": {"this_property": ["r²SCAN single point with independent-particle optics (13 atoms, 320 k-points, 80-point k-mesh for the optics, 186 bands, k·p interpolation between the k-points): 2.3 min on 4 vCPUs (Intel Xeon)."]}}